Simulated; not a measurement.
{"step": "CH2NH2* → CH2* + NH2*", "face": "Pt(111)", "about": "Part of a network of reactions for the thermal atomic layer deposition of Pt on itself. The slab was cut from the crystal at rev-vdW-DF2's lattice (a = 3.954 Å), and is 6.8 Å thick, with its lowest 50% of atoms held. In rev-vdW-DF2's tests of this slab with Cl, CO and an adatom, a finer k-mesh than the energies' moved an energy of adsorption by up to 0.02 eV (1.5%), a wider cell (where the site was the same) by 0.03 eV (1.7%), and more held layers by 0.04 eV (2.7%), where the percentages are of those energies' mean size.", "method": "Plane-wave PAW DFT in our DFT code. rev-vdW-DF2 made the structures and vibrations, from starts that learned potentials proposed, and r²SCAN+rVV10, optB88-vdW and RPBE are single points on those structures. optB88-vdW is close kin to rev-vdW-DF2, so their agreement shows little, and RPBE has no dispersion, so it binds large fragments too weakly. A star marks what is adsorbed. Each fragment is alone in its cell on a clean face, where a film that grows is crowded and rough. Energies are electronic, with no zero-point energy unless they say so. The slab is Pt76, with its lowest 38 atoms held, in a cell of 1.29 nm² by 22.5 Å, with a dipole correction. Its k-mesh is 2×2 shifted for structures and 3×3 shifted for energies, which are extrapolated from a Gaussian smearing of 0.2 eV. Each energy had a search for lower electronic states. rev-vdW-DF2's also tested for a magnet, and the other methods have spin only where it found one. Wavenumbers are with the slab held still, so by the reduced mass the stretch of a bond to one of its atoms is too low, by up to about half where that atom is much the lighter. Reactants and products are each at their lowest found, and apart, from runs that aren't among those timed here. Atoms count as bonded within 1.22 times the sum of their covalent radii plus 0.1 Å, and hollows of different stacking aren't told apart.", "search": "The learned potential PET-MAD began 18 scans and 40 guesses with the bonds half made, and refined the lowest, which it also tried at 24 other places. Another learned potential climbed from 32 copies of the lowest tops. DFT tried 2 of the lowest paths, and a lower one may exist. Moves between sites and conformers are taken to be faster than the step. One calculator jumped between all these structures, which is the likely cause of any warning on its trajectory's energy.", "known_errors": ["Against 15 barriers of small molecules on Ru, Rh, Ir and NiAl, derived from measurements (three are those of functionals that match molecular beams, one of them RPBE), the mean absolute error was 0.41 eV (46% of the mean size) in rev-vdW-DF2, 0.50 (55%) in r²SCAN+rVV10, 0.35 (39%) in optB88-vdW and 0.16 (18%) in RPBE. On average rev-vdW-DF2 put the 7 from the gas 0.56 eV (77%) too low, the 5 splittings on the surface 0.29 eV (31%) too low and the 3 recombinations 0.28 eV (22%) too high. In rev-vdW-DF2, 29 differences between them of over 0.2 eV (0.87 on average) were 58% off, and 86% had the right sign. So rev-vdW-DF2 missed our pass mark (0.2 eV and 25%, with differences under 50% off and 85% right in sign). RPBE met it. Trends between faces are barely tested. No measured case had a halogen, a precursor or a large ligand, or was on Mo or a silicide.", "A random 162 steps were searched again on PET-MAD alone, about three times as hard and from another seed. In rev-vdW-DF2 its top was over 0.1 eV lower (about 14% of a typical barrier) in 24, and that much higher in 11. Only 10 of the lower ones were converged saddles that lead to the products, and those were at most 0.5 eV lower.", "As a test of the program alone, VASP made r²SCAN+rVV10 single points on the same structures for 1099 steps of smaller fragments without spin. Its barriers differed from our DFT code's by a mean 0.004 eV (0.6% of their mean size), and by at most 0.03."], "outcome": "The top is a saddle that was converged on DFT's forces, with a negative curvature along its mode. DFT relaxations from its two sides gave the structures before and after it. Those could stop at 0.05 eV/Å, so either may be a shelf and no true minimum.", "top_above_the_reactants_eV": {"rev-vdW-DF2": 1.94, "r²SCAN+rVV10": 1.98, "optB88-vdW": 1.89, "RPBE": 1.86, "range": "0.12 eV, 6% of their mean size (0.09 eV without RPBE)"}, "reaction_energy_eV": {"rev-vdW-DF2": 0.57, "r²SCAN+rVV10": 0.47, "optB88-vdW": 0.6, "RPBE": 0.66, "range": "0.19 eV, 33% of their mean size (0.13 eV without RPBE)", "signs": "agree"}, "rates": {"about": "By transition-state theory, at kT/h over the highest in free energy of the top and the two sides, with no tunnelling, diffusion or count of equivalent paths. Where two fragments meet, a constant is per site, and is to be multiplied by both coverages. The adsorbate's atoms vibrate harmonically on a rigid slab, with imaginary modes and those under 50 cm⁻¹ raised to that, which understates the entropy of what is loosely bound.", "°C": [200, 300, 400], "forward": {"rev-vdW-DF2_zero_point_change_to_the_top_eV": -0.19, "rev-vdW-DF2_prefactor_over_the_top_at_300_°C_per_s": "9.5e+13", "log10_rate_constant_per_s": {"rev-vdW-DF2": [-4.8, -1.4, 1.0], "r²SCAN+rVV10": [-5.3, -1.8, 0.7], "optB88-vdW": [-4.3, -1.0, 1.4], "RPBE": [-4.0, -0.7, 1.6], "range": [1.3, 1.1, 0.9], "range_without_RPBE": [1.0, 0.8, 0.7]}}, "backward": {"rev-vdW-DF2_zero_point_change_to_the_top_eV": -0.09, "rev-vdW-DF2_prefactor_over_the_top_at_300_°C_per_s": "1.4e+14", "log10_rate_constant_per_s": {"rev-vdW-DF2": [0.4, 2.9, 4.7], "r²SCAN+rVV10": [-1.2, 1.6, 3.6], "optB88-vdW": [1.3, 3.6, 5.3], "RPBE": [2.1, 4.3, 5.9], "range": [3.3, 2.7, 2.3], "range_without_RPBE": [2.5, 2.0, 1.7]}}}, "in_rev-vdW-DF2": {"apart": {"CH2NH2*": "C to 1 Pt; N to 1 Pt", "CH2*": "C to 2 Pt", "NH2*": "N to 2 Pt"}, "along_the_path": {"before": {"eV_against_the_top_on_the_structures_mesh": -1.95, "parting_C1–N4_Å": 1.48, "bonded": "C to 1 Pt; N to 1 Pt"}, "top": {"eV_against_the_top_on_the_structures_mesh": 0.0, "parting_C1–N4_Å": 2.99, "bonded": "C to 1 Pt; N to 1 Pt"}, "after": {"eV_against_the_top_on_the_structures_mesh": -0.75, "parting_C1–N4_Å": 3.84, "bonded": "C to 2 Pt; N to 1 Pt"}}, "at_the_top": {"bonds_to_the_slab_Å": {"C1–Pt(s)": [1.88], "N4–Pt(s)": [2.0]}, "own_bonds_Å": {"C1–H2": 1.1, "C1–H3": 1.09, "N4–H5": 1.03, "N4–H6": 1.03}, "bader_charge_e": -0.08, "bader_charges_e": {"C1": -0.08, "H2": 0.08, "H3": 0.1, "N4": -0.89, "H5": 0.35, "H6": 0.35}, "work_function_eV": {"clean": 5.95, "with_it": 5.34}, "d_band_centre_of_the_bonded_atoms_when_clean_eV": -2.18, "largest_move_of_a_slab_atom_Å": 0.16, "wavenumbers_cm-1": "174i 90 114 131 197 271 489 685 710 765 859 864 1337 1461 2980 3099 3310 3417", "structure_Å": "C1 0.00 0.00 1.96; H2 -0.10 -0.88 2.60; H3 -0.09 0.98 2.44; N4 2.59 1.49 2.16; H5 3.32 0.88 2.53; H6 2.76 2.43 2.53; Pt(s) 0.41 -0.17 0.13; Pt(s) 2.66 1.50 0.16"}}, "run_times": ["a search for a fragment's poses with the learned potential PET-MAD (82 atoms): 133 s on 16 vCPUs (AMD EPYC).", "a search for a step's saddles with the learned potential PET-MAD (82 atoms): 1,513 s on 16 vCPUs (Intel Xeon).", "rev-vdW-DF2 search for a saddle and its ends in our DFT code, with the learned potential PET-MAD choosing the steps (82 atoms): 1,695 s on 16 vCPUs (Intel Xeon).", "rev-vdW-DF2 relaxation of a slab in our DFT code (76 atoms): 85 s on 16 vCPUs (Intel Xeon).", "rev-vdW-DF2 single point on a slab in our DFT code, with a search for lower electronic states, 3 runs (76 to 82 atoms): 46 to 482 s each on 16 vCPUs (AMD EPYC, Intel Xeon).", "r²SCAN+rVV10 single point on a slab in our DFT code, with a search for lower electronic states, 2 runs (76 to 82 atoms): 208 to 686 s each on 16 vCPUs (AMD EPYC, Intel Xeon).", "optB88-vdW single point on a slab in our DFT code, with a search for lower electronic states, 2 runs (76 to 82 atoms): 71 to 113 s each on 16 vCPUs (AMD EPYC, Intel Xeon).", "RPBE single point on a slab in our DFT code, with a search for lower electronic states, 2 runs (76 to 82 atoms): 78 to 82 s each on 16 vCPUs (AMD EPYC, Intel Xeon).", "searches for saddles and their ends with a learned potential, and not DFT (82 atoms): 38 s on one shared H100.", "rev-vdW-DF2 force constants of an adsorbate by finite differences in our DFT code (82 atoms): 748 s on 16 vCPUs (AMD EPYC)."]}